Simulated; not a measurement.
{"material": "amorphous SiO₂/largely crystalline HfO₂ with an oxide layer of 50% P and 50% Y", "family": "dipole layers between amorphous silica and largely crystalline hafnia", "design": {"dopant": "P", "codopant": "Y", "share": 50}, "added_cations_1e14_per_cm2": {"P": 3.63, "Y": 3.63}, "method": "Learned potentials made this structure. NEP89 quenched the two films, and PET-MAD relaxed them, and then, with every mass set to 25 u, melted the middle of the stack at 5000 K, held it at 3200 K for 4.5 ps, cooled it to 1400 K in 9 ps and then to 100 K, and relaxed it. r²SCAN at 500 eV (PAW, Γ point, dipole correction) then relaxed it for up to 12 steps, towards 0.12 eV/Å. Atoms tagged 0 stayed where the potentials put them, and those tagged 2 moved as one body. A threshold shift is the vacuum step of a blank, which is the same stack with a layer of HfO₂, less this stack's. In trials with P alone, no chain of bonds joined the silica to the hafnia in 3 of 16 cells. The shift of such a cell is that of two separate faces with the oxide between them, and not of a bonded gate stack.", "check_against_measurements": "This method missed its check: for six elements, differences between mean shifts were 0.32 V off, where 0.25 was allowed and predicting no change gives 0.44. That supports a large change's direction, and not its size. The other quantities are unchecked. No measured shift was compared for P. Measured with Y alone, in other stacks: −0.14 V for 0.1 nm of its oxide, and −0.22 V for 0.7 nm (Zheng et al., IEEE Transactions on Electron Devices, 2022).", "limits": "There is no silicon channel, gate metal or fixed charge, and the layer was put at the interface by hand. The potentials have no explicit long-range electrostatics. PET-MAD's energies favour large dipoles more than r²SCAN's do, so it probably exaggerates differences between layers. The slab's free faces can set its gap.", "note": "This is one small glass. Its step scatters by about 0.8 V from glass to glass, so only the mean of many is a prediction. A state's shares are as the DFT code divides it among the atoms, and another division would give other shares.", "caution": "Some of these results are doubtful; see the notes after them.", "zero_of_the_shifts": "The blank only adds HfO₂ to HfO₂, which should shift nothing, yet its vacuum step lies 0.26 ± 0.05 V from that of the stack with no layer, for an unknown cause. So the zero of these shifts is unsure by about that much, and those from the blank were mostly more negative than the measured ones.", "threshold_shift_of_all_cells_V": {"mean": -0.352, "standard_error": 0.103, "cells": 126, "mean_from_the_stack_with_no_layer": -0.091}, "r2SCAN": {"vacuum_step_hafnia_less_silica_eV": -1.847, "slab_gap_eV": 3.916, "highest_filled_state_shares": {"O": 0.96, "Si": 0.01, "Hf": 0.01, "Y": 0.01, "P": 0.01}, "lowest_empty_state_shares": {"O": 0.4, "Si": 0.0, "Hf": 0.6, "Y": 0.0, "P": 0.0}, "threshold_shift_V": 0.744, "largest_force_left_eV_per_angstrom": 0.113, "dopants": {"P": {"effective_coordination_number": 3.93, "oxygen_bond_angstrom": 1.535, "share_of_its_oxygens_on_Si": 0.0, "share_of_its_oxygens_on_Hf": 0.5}, "Y": {"effective_coordination_number": 4.88, "oxygen_bond_angstrom": 2.211, "share_of_its_oxygens_on_Si": 0.28, "share_of_its_oxygens_on_Hf": 0.28}}, "Si_O_Si_bridges": 45, "oxygens_on_one_Si": 5, "O_O_bonds": 0}, "structure_from_the_learned_potentials": {"cell_angstrom": [10.5, 10.5, 30.0], "elements": "O Si O Si O O Si Si O Si O Si O O O O Si O O O O Si Si O O O Si O O O O O Si O O O O Si O O O O Si O O Si Si Si O O O Si O O Si O O O O O O Si Si O O O O O Si Si Si Si O O O O O Hf O Hf O Hf O O O O Hf O O O Hf O O O Hf Hf O O O O O Hf O O O Hf O O O O O Hf Hf Hf Hf Hf Hf O O Hf O O O O Hf Hf O Hf O O Hf O Hf O O O O Hf Hf Hf O O O O Y P O O O O O O O O P Y Y P O O O O O Y O O P O", "tags": "110001111000001110101000011001101010100010010100000011001001111111111100121211121111221212211211111221221222122112122122212212122222111122121211111111111111111111111111", "positions_angstrom": [[3.092, 10.476, 13.091], [5.745, 2.044, 12.153], [5.775, 4.204, 5.618], [0.482, 7.724, 6.261], [7.397, 4.171, 7.628], [3.005, 3.62, 9.953], [5.481, 10.043, 10.8], [4.606, 10.307, 13.561], [2.729, 5.056, 12.045], [7.151, 4.893, 6.181], [1.87, 5.605, 8.496], [2.647, 4.184, 8.507], [4.549, 8.046, 6.519], [10.038, 4.964, 7.493], [7.065, 2.548, 9.7], [7.424, 5.212, 10.142], [6.532, 6.502, 9.825], [0.224, 9.252, 5.717], [7.679, 7.655, 9.713], [6.677, 8.81, 7.632], [4.85, 3.395, 11.998], [1.114, 0.074, 6.169], [10.056, 5.0, 5.861], [2.691, 8.866, 8.422], [0.391, 0.531, 7.538], [1.139, 7.086, 12.908], [3.238, 3.593, 11.545], [0.072, 7.45, 7.837], [1.223, 1.496, 5.388], [10.095, 5.822, 9.952], [8.302, 7.218, 15.76], [8.544, 4.627, 5.357], [2.827, 8.938, 10.02], [0.797, 4.043, 5.381], [2.455, 2.246, 12.0], [3.434, 2.932, 5.672], [6.907, 10.068, 10.083], [5.918, 7.465, 7.15], [4.088, 4.281, 7.771], [10.306, 6.548, 5.379], [4.674, 9.601, 14.967], [8.363, 1.619, 7.723], [0.286, 5.98, 8.517], [9.215, 3.57, 10.992], [2.669, 10.062, 6.223], [5.335, 7.482, 12.577], [9.507, 0.617, 8.345], [7.537, 9.067, 8.978], [5.611, 6.534, 8.442], [2.092, 7.518, 6.209], [8.942, 9.605, 8.45], [4.738, 3.371, 6.575], [5.065, 1.056, 11.036], [9.396, 1.205, 9.938], [7.131, 2.637, 8.112], [1.788, 3.089, 7.635], [8.835, 5.896, 12.281], [5.706, 2.26, 7.345], [6.842, 6.506, 6.213], [6.307, 7.249, 13.766], [4.453, 9.158, 10.017], [8.35, 2.26, 10.662], [2.456, 6.694, 12.161], [5.617, 6.88, 11.114], [3.792, 7.266, 12.949], [5.432, 9.32, 12.36], [5.406, 1.236, 13.547], [2.123, 10.237, 10.723], [1.959, 0.672, 12.109], [8.905, 5.179, 10.886], [1.808, 2.898, 5.997], [3.081, 8.616, 6.857], [9.411, 9.199, 14.759], [2.113, 9.009, 24.639], [0.424, 5.236, 18.979], [5.613, 9.007, 24.635], [5.363, 5.889, 16.91], [0.261, 6.469, 20.485], [4.874, 8.929, 17.548], [3.864, 2.609, 24.201], [4.054, 2.946, 18.473], [4.143, 1.845, 20.36], [9.348, 0.113, 20.887], [7.378, 4.962, 18.954], [3.866, 4.079, 22.81], [7.365, 4.077, 22.819], [5.495, 4.486, 18.144], [2.122, 6.566, 24.584], [5.554, 5.285, 21.02], [0.363, 4.082, 22.822], [7.363, 2.605, 24.206], [9.077, 2.639, 20.573], [9.422, 8.872, 17.315], [9.113, 6.565, 24.59], [3.951, 6.404, 20.48], [0.43, 1.653, 20.512], [3.638, 8.338, 20.116], [5.95, 7.479, 19.841], [2.096, 5.762, 21.044], [2.117, 3.757, 24.631], [7.367, 1.352, 22.62], [5.514, 9.336, 19.34], [3.872, 6.607, 22.625], [0.356, 1.356, 22.624], [9.156, 5.25, 20.974], [5.616, 5.196, 23.107], [0.361, 9.327, 22.825], [7.366, 6.605, 22.628], [0.372, 2.75, 18.817], [3.862, 9.327, 22.818], [9.111, 3.756, 24.639], [7.454, 1.398, 20.388], [2.151, 3.754, 18.463], [3.865, 7.858, 24.212], [2.255, 9.486, 19.408], [0.363, 7.86, 24.219], [9.113, 5.197, 23.115], [0.703, 8.27, 19.691], [5.614, 1.313, 24.571], [7.363, 7.857, 24.215], [3.862, 1.352, 22.619], [1.925, 0.138, 20.971], [7.365, 9.324, 22.821], [5.615, 6.563, 24.585], [9.255, 3.959, 18.87], [0.362, 2.609, 24.209], [3.894, 0.287, 19.083], [5.614, 10.441, 23.102], [0.365, 6.608, 22.633], [9.111, 9.008, 24.643], [2.112, 10.444, 23.108], [5.611, 3.755, 24.632], [7.347, 6.227, 20.512], [5.608, 0.217, 20.98], [2.274, 2.722, 20.426], [8.818, 7.592, 20.104], [2.112, 1.317, 24.576], [9.112, 10.444, 23.109], [9.306, 9.29, 19.263], [2.116, 5.198, 23.109], [6.056, 1.018, 17.353], [9.109, 1.314, 24.582], [7.429, 10.069, 19.259], [5.946, 2.672, 20.23], [5.888, 7.678, 15.878], [7.154, 2.013, 16.979], [0.107, 5.541, 15.141], [0.022, 3.061, 14.835], [0.112, 0.619, 16.253], [0.517, 0.626, 12.763], [2.032, 9.728, 17.276], [8.018, 2.161, 18.314], [2.18, 1.632, 17.326], [6.442, 3.364, 16.765], [1.137, 0.52, 17.298], [4.14, 0.319, 16.778], [9.665, 1.118, 14.392], [0.155, 4.207, 15.834], [1.518, 4.134, 16.602], [7.414, 1.952, 12.041], [3.555, 5.345, 18.87], [7.276, 9.41, 16.148], [0.467, 0.275, 18.752], [9.743, 6.962, 13.845], [9.499, 4.118, 16.883], [2.497, 7.514, 10.711], [8.606, 8.71, 15.995], [7.969, 1.649, 15.773]]}, "structure_after_r2SCAN": {"cell_angstrom": [10.5, 10.5, 30.0], "elements": "O Si O Si O O Si Si O Si O Si O O O O Si O O O O Si Si O O O Si O O O O O Si O O O O Si O O O O Si O O Si Si Si O O O Si O O Si O O O O O O Si Si O O O O O Si Si Si Si O O O O O Hf O Hf O Hf O O O O Hf O O O Hf O O O Hf Hf O O O O O Hf O O O Hf O O O O O Hf Hf Hf Hf Hf Hf O O Hf O O O O Hf Hf O Hf O O Hf O Hf O O O O Hf Hf Hf O O O O Y P O O O O O O O O P Y Y P O O O O O Y O O P O", "tags": "110001111000001110101000011001101010100010010100000011001001111111111100121211121111221212211211111221221222122112122122212212122222111122121211111111111111111111111111", "positions_angstrom": [[3.245, 10.443, 13.156], [5.814, 2.038, 12.133], [5.775, 4.204, 5.618], [0.482, 7.724, 6.261], [7.397, 4.171, 7.628], [3.005, 3.603, 9.95], [5.532, 10.01, 10.828], [4.765, 10.314, 13.625], [2.846, 5.037, 12.042], [7.151, 4.893, 6.181], [1.87, 5.605, 8.496], [2.647, 4.184, 8.507], [4.549, 8.046, 6.519], [10.038, 4.964, 7.493], [7.08, 2.545, 9.696], [7.453, 5.217, 10.171], [6.554, 6.497, 9.823], [0.224, 9.252, 5.717], [7.695, 7.644, 9.686], [6.677, 8.81, 7.632], [4.925, 3.385, 11.95], [1.114, 0.074, 6.169], [10.056, 5.0, 5.861], [2.691, 8.866, 8.422], [0.391, 0.531, 7.538], [1.27, 7.02, 12.933], [3.314, 3.568, 11.529], [0.072, 7.45, 7.837], [1.223, 1.496, 5.388], [10.106, 5.845, 9.958], [8.675, 6.776, 15.867], [8.544, 4.627, 5.357], [2.915, 8.904, 10.014], [0.797, 4.043, 5.381], [2.563, 2.21, 12.019], [3.434, 2.932, 5.672], [6.954, 10.06, 10.11], [5.918, 7.465, 7.15], [4.088, 4.281, 7.771], [10.306, 6.548, 5.379], [4.994, 9.631, 15.026], [8.363, 1.619, 7.723], [0.286, 5.98, 8.517], [9.271, 3.555, 10.919], [2.669, 10.062, 6.223], [5.438, 7.472, 12.616], [9.507, 0.617, 8.345], [7.537, 9.067, 8.978], [5.611, 6.534, 8.442], [2.092, 7.518, 6.209], [8.942, 9.605, 8.45], [4.738, 3.371, 6.575], [5.095, 1.015, 11.07], [9.42, 1.187, 9.932], [7.131, 2.637, 8.112], [1.788, 3.089, 7.635], [8.944, 5.78, 12.337], [5.706, 2.26, 7.345], [6.842, 6.506, 6.213], [6.407, 7.19, 13.802], [4.541, 9.112, 10.008], [8.383, 2.251, 10.644], [2.585, 6.667, 12.159], [5.685, 6.876, 11.144], [3.893, 7.261, 12.97], [5.537, 9.296, 12.393], [5.524, 1.259, 13.556], [2.279, 10.215, 10.747], [2.13, 0.624, 12.132], [8.943, 5.157, 10.89], [1.808, 2.898, 5.997], [3.081, 8.616, 6.857], [9.808, 8.772, 14.955], [2.914, 8.622, 24.757], [1.222, 4.83, 19.146], [6.415, 8.62, 24.753], [6.058, 5.44, 16.961], [1.062, 6.096, 20.616], [5.391, 8.6, 17.625], [4.665, 2.223, 24.319], [4.773, 2.536, 18.532], [4.906, 1.465, 20.501], [10.152, -0.284, 21.024], [8.12, 4.591, 19.077], [4.668, 3.692, 22.928], [8.167, 3.691, 22.937], [6.22, 4.115, 18.272], [2.923, 6.179, 24.702], [6.351, 4.976, 21.144], [1.164, 3.695, 22.941], [8.164, 2.218, 24.324], [9.855, 2.241, 20.763], [9.933, 8.307, 17.48], [9.914, 6.178, 24.709], [4.736, 6.064, 20.603], [1.197, 1.252, 20.639], [4.491, 8.004, 20.269], [6.779, 7.132, 19.788], [2.904, 5.395, 21.175], [2.918, 3.371, 24.749], [8.169, 0.966, 22.738], [6.316, 9.023, 19.314], [4.673, 6.22, 22.743], [1.157, 0.969, 22.743], [9.926, 4.864, 21.065], [6.417, 4.81, 23.225], [1.162, 8.941, 22.943], [8.168, 6.219, 22.746], [1.102, 2.359, 18.947], [4.663, 8.94, 22.936], [9.913, 3.37, 24.757], [8.22, 0.992, 20.54], [2.862, 3.379, 18.571], [4.666, 7.472, 24.33], [3.074, 9.082, 19.517], [1.164, 7.474, 24.337], [9.915, 4.81, 23.233], [1.528, 7.835, 19.725], [6.416, 0.926, 24.689], [8.165, 7.471, 24.333], [4.664, 0.966, 22.737], [2.704, -0.274, 21.087], [8.167, 8.938, 22.939], [6.416, 6.176, 24.703], [10.006, 3.592, 19.095], [1.163, 2.222, 24.327], [4.624, -0.052, 19.224], [6.416, 10.054, 23.22], [1.167, 6.221, 22.751], [9.913, 8.622, 24.761], [2.913, 10.058, 23.226], [6.412, 3.368, 24.75], [8.121, 5.906, 20.598], [6.387, -0.189, 21.072], [3.034, 2.338, 20.535], [9.66, 7.241, 20.351], [2.913, 0.93, 24.694], [9.913, 10.058, 23.227], [10.11, 8.88, 19.396], [2.918, 4.811, 23.227], [6.798, 0.523, 17.836], [9.911, 0.928, 24.7], [8.265, 9.648, 19.445], [6.702, 2.293, 20.396], [6.275, 7.321, 15.968], [7.845, 1.52, 17.292], [0.63, 5.045, 15.142], [0.65, 2.549, 15.157], [0.818, 0.018, 16.379], [0.685, 0.499, 12.764], [2.83, 9.374, 17.412], [8.792, 1.765, 18.531], [2.812, 1.285, 17.363], [7.086, 2.817, 16.983], [1.861, 0.093, 17.405], [4.828, 0.162, 16.954], [10.228, 0.654, 14.647], [0.772, 3.809, 16.001], [2.158, 3.847, 16.737], [7.459, 1.956, 12.006], [4.344, 4.943, 19.026], [7.735, 8.939, 16.453], [1.222, -0.125, 18.871], [10.043, 6.498, 13.981], [10.164, 3.808, 17.095], [2.591, 7.484, 10.715], [9.052, 8.239, 16.195], [8.571, 1.07, 16.064]]}, "notes_on_the_results": {"known_limit": "The melt's height was fixed by an assumed volume for each oxide, mostly near its crystal's, so the added thickness largely repeats that input, and says little about which volumes suit a glass. Also, the blank's own HfO₂ opens about two Si–O–Si bridges a cell, and leaves about four more oxygens on one Si, so a gain in bridges against the blank needn't mean that a layer makes any. "}, "run_times": ["melt and quench of 2 cells with the learned potential PET-MAD, 64 runs (168 atoms): 2,067 to 4,628 s each on 4 vCPUs (AMD EPYC, Intel Xeon).", "r²SCAN relaxation, 128 runs (168 atoms): 126 to 1,154 s each on 16 vCPUs (AMD EPYC, Intel Xeon).", "HSE06 single point, 4 runs (168 atoms): 426 to 1,003 s each on 16 vCPUs (AMD EPYC, Intel Xeon)."]}